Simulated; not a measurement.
{"formula": "Ti3SiC2", "space_group": "P6_3/mmc", "property": "dilute substitutional solute", "of": {"solute": "Ga"}, "method": {"name": "r²SCAN supercell, relaxed in a fixed cell and corrected for its strain", "program": "dft", "known_error": "In pure non-magnetic metals, plain r²SCAN missed 22 measured heats of solution by 0.13 eV on average and up to 0.5, 32 changes of volume by 0.6 Å³ and up to 3.8, with transition metals' the worst, and 18 bindings with a vacancy by 0.07 eV and up to 0.2, and all three heats at saturation were 0.3 to 0.7 eV too high; no compound was checked."}, "notes": ["One atom of Ga took the place of one of Si or Ti or C in a supercell of 108 atoms that repeats every 9.2 Å, and the atoms were relaxed in the fixed cell. Each of four unlike sites was calculated.", "No site between the atoms was calculated. Each relaxation kept its starting symmetry, so a lower form with less would have been missed. Zero-point motion and the entropy of vibrations are left out.", "An element's sites are numbered in the order in which the structure lists them."], "values": {"replaces": "Si", "heat_of_solution_from_its_element_eV": -0.71, "chemical_potential_of_the_replaced_atom_for_that_heat_from_its_element_eV": -0.65, "heat_of_solution_at_saturation_eV": -0.08, "change_of_volume_Å3_per_solute_atom": 2.2}, "structure": {"cell": {"a": 3.067, "c": 17.68}, "sites": [["Ti", "2a", 0, 0, 0], ["Ti", "4f", "1/3", "2/3", 0.1349], ["Si", "2b", 0, 0, 0.25], ["C", "4f", "1/3", "2/3", 0.5725]], "relaxed_in": "r²SCAN", "starting_structure": "a measured one from the Crystallography Open Database"}, "ground_state": {"method": "r²SCAN", "program": "dft", "energy_above_hull_meV_per_atom": 0, "magnetic_order": "none"}, "notes_on_the_results": {"notes": ["Its heat of solution on Si is −0.71 eV, counted from α-Ga (space group Cmce), so dissolving it gives off heat. That is for the growth of the host that favours the solute most, with a chemical potential, counted from the element at 0 K, of −0.65 eV for Si, in equilibrium with solid Ti₆C₅ from Alexandria and solid Ti₅Si₃C from the Materials Project. It would be 2.31 eV on Ti2, 3.53 eV on C and 3.56 eV on Ti1, in the growth that favours each. At saturation the heat on Si is −0.08 eV, with chemical potentials, counted from the elements at 0 K, of −0.13 eV for Ga and −0.14 eV for Si, in equilibrium with solid Ti₃GaC₂ (structure by analogy). With little or no cost even then, it may dissolve far beyond the dilute limit, or form a compound that isn't listed.", "Relaxing moves the nearest atoms: 6 Ti by 0.03 Å outwards on average; 6 Si by 0.04 Å inwards on average. By the cell's stress and the host's bulk modulus, each atom of Ga would swell the crystal by 2.2 Å³, or 18% of a mean atom's volume. No moment was put on the solute."]}, "run_times": {"this_property": ["Choice of a supercell: 1 s on 16 vCPUs (Intel Xeon).", "r²SCAN single point, 11 runs: from 6 s (12 atoms, 1,764 k-points) to 4.7 min (108 atoms, 196 k-points) on 16 vCPUs (AMD EPYC), summing to 20 min.", "r²SCAN relaxation in a fixed cell, 8 runs (108 atoms, 18 k-points): from 44 s (4 steps) to 1.8 min (5 steps) on 16 vCPUs, summing to 9.7 min.", "Together these used 8.0 vCPU-hours.", "Its runs, timed or not, include those on the perfect crystal, but not any shared ones behind its elements' energies and its competing phases."]}}